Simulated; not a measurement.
{"formula": "BaAg4Al6", "space_group": "P-6m2", "property": "optical response and colour of a metal", "method": {"name": "r²SCAN", "program": "dft", "known_error": "In our tests on 21 metals, its reflectance near 633 nm missed the measured one by 4 percentage points in the median, but by 19 to 28 in copper, TiN and AuAl₂, and in an earlier test by 38 in VN."}, "notes": ["The spectrum is that of independent particles, without local fields or spin–orbit coupling. The free electrons' damping isn't calculated, but taken as 0.1 eV. The transitions between bands are smeared by 0.1 eV, and their lifetimes, which would smooth peaks and dips, are left out.", "A reflectance is a flat surface's at normal incidence, and the colour is that of its mirror reflection in daylight. They and ε are means over polarisations. The film is free-standing and has that mean ε, and the sunlight is AM1.5G. The sphere is far smaller than the wavelength, and a value for a range is a mean over photon energy. The dip is the lowest clear local minimum from 390 to 750 nm, and its place is only rough.", "r²SCAN puts the filled d bands of Ag too high, so any transitions from them begin too low, in a true metal by some tenths of an eV.", "The lowest plasmon is taken as the first energy at which ε₁ rises through zero with an ε₂ under 2, or under 5 if that zero is sharp. The strongest peak of energy loss can lie far higher. Over 8 eV ε₁ often grazes zero, so the plasmon can be many eV wide, and another zero could have counted. Its energy hasn't been tested against measurement."], "values": {"unscreened_plasma_energy_of_free_electrons_eV": 4.44, "least_unscreened_plasma_energy_over_polarisations_eV": 3.81, "polarisation_of_plasmon_and_onset": "along c", "lowest_plasmon_eV": 12.22, "interband_onset_eV": null, "reflectance_percent": {"450 nm": 62, "550 nm": 62, "633 nm": 68, "650 nm": 69}, "permittivity_at_633_nm": {"ε1": -13, "ε2": 22}, "dip_in_reflectance": {"wavelength_nm": 460, "reflectance_percent": 62}, "interband_ε2": {"0.5 eV": 118, "0.75 eV": 65, "1 eV": 53, "1.25 eV": 35, "1.5 eV": 34, "2 eV": 21, "3 eV": 16, "5 eV": 3.3}, "plasmonic_quality_−ε1/ε2_at_633_nm": 0.58, "colour_CIELAB": {"L*": 84, "a*": 3, "b*": 1, "C*": 3}, "sunlight_absorbed_by_an_opaque_piece_percent": 31, "daylight_through_a_10_nm_film_percent": 21, "width_of_hyperbolic_range_eV": 0.0, "absorption_of_a_small_sphere_in_water_um2_per_um3": {"400 to 700 nm": 13, "700 to 1350 nm": 3.6}, "mean_interband_ε2_from_800_to_2500_nm": 54}, "structure": {"cell": {"a": 7.518, "c": 4.348}, "sites": [["Ba", "1a", 0, 0, 0], ["Ag", "1c", "1/3", "2/3", 0], ["Ag", "3k", 0.7951, 0.2049, 0.5], ["Al", "3j", 0.5379, 0.4621, 0], ["Al", "3k", 0.2071, 0.7929, 0.5]], "relaxed_in": "r²SCAN", "starting_structure": "a calculated one from the Alexandria database"}, "ground_state": {"method": "r²SCAN", "program": "dft", "energy_above_hull_meV_per_atom": 17, "magnetic_order": "none"}, "notes_on_the_results": {"notes": ["The free electrons' plasma energy is 4.44 eV (3.8 across c and 5.5 along c). The plasmon is given for light polarised along c, where the crystal conducts best. With the transitions between bands, the lowest plasmon lies at 12.22 eV, where that polarisation's ε₁ rises through zero and ε₂, with the free electrons' part, is 0.94.", "For light polarised along c, the ε₂ of the transitions between bands is already over 1 at 0.3 eV, the lowest energy that is looked at, so no onset is given. A clear window, in which it stays under 1 just above the plasmon, is looked for only where the plasmon lies under 5 eV.", "The absorption of a small sphere of it in water has no strong, clear peak between 0.5 and 5 eV, but rises to 142 μm² per μm³ by 5 eV. The sphere's plasmon needs ε₁ near −3.5 and a small ε₂."]}, "run_times": {"this_property": ["r²SCAN single point with independent-particle optics (11 atoms, 360 k-points, 67 empty bands): 33 min on 4 vCPUs (AMD EPYC)."]}}